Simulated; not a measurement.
{"formula": "Y5Ag2Si2", "space_group": "Cmce", "property": "relaxed structure and formation energy", "method": {"name": "r²SCAN", "program": "dft", "known_error": "On alloys and other crystals with few anions or none in our tests, it missed measured formation enthalpies by 0.05 eV per atom and volumes by 1.5% on average. Its competing phases and elements may have used any of our builds. Put on one zero, their energies agreed within 0.13 meV per atom in nine of ten, but about one magnetic run in fifty ended in another state."}, "notes": ["A learned potential took the relaxation's first steps, and DFT finished it. No distortion of lower symmetry was looked for, except any that an order of spins or orbitals brings, so the crystal may be unstable against one.", "The hull is built from a list of measured and predicted phases of these elements, in the same method. Most of those were relaxed by a learned potential and then loosely by DFT, which in a few left the potential's cell as it was.", "In our tests the cohesive energies of 22 transition metals missed by 0.4 eV per atom on average, and a compound carries its elements' errors in proportion.", "The states at the Fermi level are averaged over about 0.1 eV.", "A label such as Y1 counts that element's sites, in the structure's order.", "The formation energy is relative to hcp Y (ferromagnetic in r²SCAN, unlike the real metal; the moments lower that metal by about 40 meV per Y atom), fcc Ag and diamond Si.", "Our list of phases has no other structure of this formula, so none was compared."], "structure": {"cell": {"a": 15.7, "b": 7.496, "c": 7.505}, "sites": [["Y", "4a", 0, 0, 0], ["Y", "16g", 0.1318, 0.1805, 0.3251], ["Ag", "8d", 0.2122, 0, 0], ["Si", "8f", 0, 0.1188, 0.6202]], "relaxed_in": "r²SCAN", "before_relaxation": {"source": "a calculated one from the Alexandria database", "space_group": "Cmce", "cell": {"a": 15.776, "b": 7.505, "c": 7.506}, "sites": [["Y", "4a", 0, 0, 0], ["Y", "16g", 0.1301, 0.1796, 0.3241], ["Ag", "8d", 0.2136, 0, 0], ["Si", "8f", 0, 0.1189, 0.6203]]}}, "values": {"formation_energy_eV_per_atom": -0.539, "energy_above_hull_meV_per_atom": 56, "cohesive_energy_eV_per_atom": 4.5, "band_gap_eV": 0.0, "states_at_fermi_level_per_eV_per_atom": 0.72, "unenhanced_sommerfeld_coefficient_mJ_per_K2_per_mol_of_atoms": 1.71, "density_g_per_cm3": 5.39, "volume_Å3_per_atom": 24.54, "magnetic_order": "none", "dimensions_of_bonding": 3, "is_polar": false, "nearest_neighbours_Å": {"Si–Si": 2.54, "Y–Si": 2.99, "Y–Ag": 3.01}, "neighbours": {"Y1": "4 Si (2 at 2.99 and 2 at 3.00 Å), 2 Ag at 3.33 Å and 8 Y (4 at 3.43 and 4 at 3.47 Å)", "Y2": "3 Si (1 at 2.99, 1 at 3.07 and 1 at 3.08 Å), 3 Ag (1 at 3.01, 1 at 3.06 and 1 at 3.09 Å) and 2 Y at 3.43 and 3.47 Å", "Ag": "7 Y at 3.01 to 3.33 Å", "Si": "1 Si at 2.54 Å and 8 Y at 2.99 to 3.08 Å"}, "shortest_distances_of_other_pairs_Å": {"Ag–Ag": 3.93}, "lowest_mixture_of_other_formulas": [{"formula": "Y5Si3", "space_group": "P6_3/mcm", "share_of_atoms": 0.593, "formation_energy_eV_per_atom": -0.784, "structure_is_from": "the Materials Project"}, {"formula": "YAg", "space_group": "Pm-3m", "share_of_atoms": 0.296, "formation_energy_eV_per_atom": -0.323, "structure_is_from": "the Materials Project"}, {"formula": "YAg2", "space_group": "I4/mmm", "share_of_atoms": 0.111, "formation_energy_eV_per_atom": -0.315, "structure_is_from": "the Materials Project"}], "energy_above_that_mixture_meV_per_atom": 56}, "notes_on_the_results": {"notes": ["No lower state came from starting with parallel spins."]}, "run_times": {"relaxation_and_ground_state": ["The learned potential PET-MAD, first guess at the structure, which DFT may not use (18 atoms): 15 s on 4 vCPUs (AMD EPYC).", "r²SCAN single point, 2 runs (18 atoms): 35 s (90 k-points, light settings) and 62 s (3×3×3 k-mesh, spin-polarised) on 4 vCPUs (Intel Xeon).", "r²SCAN single point, 3 runs (18 atoms): from 17 s (200 k-points) to 26 s (90 k-points, spin-polarised, light settings) on 16 vCPUs (Intel Xeon), summing to 60 s.", "r²SCAN relaxation (18 atoms, 90 k-points, 5 steps): 33 s on 16 vCPUs (Intel Xeon).", "r²SCAN single point with band energies (18 atoms, 120 k-points, bands at 122 k-points): 44 s on 16 vCPUs (Intel Xeon).", "Together these used 44 vCPU-minutes."]}}